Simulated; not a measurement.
{"material": "CdI₂-type ZnBr₂ on SnSe₂, parallel", "series": ["One layer on SnSe₂, parallel, on a common lattice: the upper layer changes", "CdI₂-type ZnBr₂ on one layer, parallel, on a common lattice: the lower layer changes"], "method": "Plane-wave PAW DFT in VASP, with static nuclei and a dipole correction, for a free-standing stack. It's relaxed in r²SCAN+rVV10 at 480 eV and 12×12 k-points, and again in each of rev-vdW-DF2, optB86b-vdW and LDA, on that method's own lattice. The layers are strained to one lattice, at which their tensions cancel, so there is no moiré. HSE06-D3(BJ) gives single points on the r²SCAN+rVV10 structures, at 350 eV and 9×9 k-points. Levels are generalised Kohn–Sham ones, on the mesh and the lines of symmetry, or for HSE06 on its mesh and at the main method's edges and valleys. Spin–orbit coupling is left out unless it's named, and starts with spin were tried in r²SCAN+rVV10. Each layer's type of structure is assumed, and it may never have been made in that form. The whole upper layer is shifted along the cell's long diagonal, and at each shift only its mean place in the plane is held. Each stacking keeps its symmetry, which in the hollows is threefold. Barriers and stresses are read from a Fourier series through those energies and slopes. Real bilayers switch by moving their walls, so the barrier gives no coercive field. The FFT grids are set by hand, so that compared runs share them, and VASP warns wherever one is under its accurate size.", "definitions": "In the eclipsed stacking the facing anions lie over each other, and the hollow ones are a third and two thirds of the cell's long diagonal from it. A stacking's letters are its planes' sites from the bottom, with capitals for the anions and a space between layers. Two layers are parallel if the sites run the same way from the first plane of each to its second. The binding energy is against the layers alone on the same lattice, per area of one interface, and a spacing is between the facing planes of atoms. The potential's step is the electrostatic potential in the vacuum above less that below, and so is positive where the dipole points up. An electron's vacuum level is that much higher below than above. The polarisation is the dipole per area, which is ε₀ times the step. The moved electrons are those that cross the middle of a gap as the layers are put together.", "known_errors": ["Against measurements, r²SCAN+rVV10's mean absolute error, as a share of their mean, is 16% for the steps of BN's and four dichalcogenides' parallel stacks of 2 to 6 layers (chiefly Wang et al., arXiv:2108.07659, and Cao et al., arXiv:2407.20303; 14 values, mostly too low; 18% in changes between like cases, with 13 of 16 the right way; mark met); 2.8% for a BN bilayer's steps up to 1.7 GPa (arXiv:2609.30491; 5 values, mostly too high; 13% in changes between like cases, with 10 of 10 the right way; mark met); 6% for the splittings at K between the layers of WSe₂ (2 values; 36% in changes between like cases, with 1 of 1 the right way; mark met); 7% for bilayers' shear modes (10 values, mostly too low; 29% in changes between like cases, with 4 of 4 the right way; mark met); 6% for their breathing modes (7 values, mostly too low; 48% in changes between like cases, with 5 of 5 the right way; mark met); 51% for a shear wall's width in WS₂ (Weston et al., arXiv:1911.12664, who don't define it; 1 value, too high; mark missed); 0.3% for hexagonal layers' lattice constants, against their bulk crystals' (11 values, mostly too high; 2.2% in changes between like cases, with 53 of 53 the right way; mark met); 1.6% for the distances between layers' middles, against their bulk crystals' (13 values, mostly too high; 3.4% in changes between like cases, with 67 of 67 the right way; mark met). The marks are our own, and were set beforehand.", "Barriers and binding energies weren't checked against measurements. In an early sample of these bilayers, the bridge's energy differs from the RPA's by 6% (40 cases, and 30% at worst) in r²SCAN+rVV10, and by 77% (40 cases, mostly above, and 124% at worst) in HSE06-D3(BJ). Neither the RPA nor HSE06-D3(BJ) has its own spacings, on which that energy depends steeply.", "The LDA has no long-range dispersion. Its binding energies in an early sample of bilayers differ from r²SCAN+rVV10's by 34% (144 cases, mostly below, and 50% at worst).", "In an early sample, Quantum ESPRESSO differs from VASP by 7% (47 cases, mostly below, and at worst −9.9 against +1.9 mV) in the step, and 11% (56 cases, mostly below, and 18% at worst) in the bridge's energy. Each such percentage is the sum of the differences' sizes over the sum of the values'. A later case can differ by more than the sample's worst.", "A Janus layer's own step differs between the codes through Quantum ESPRESSO's potentials, which were made for PBE. In one MoSSe layer its step is 11% under VASP's with PseudoDojo's and 5% over with SG15's, while harder potentials move VASP's by under 2%.", "Band edges and gaps weren't checked against measurements. These methods' gaps, HSE06's included, are usually under a free layer's quasiparticle gap."], "doubts": ["Some of these results are doubtful; see the notes after them."], "layers_from_the_bottom": [{"layer": "SnSe₂", "structure": "octahedral (T)", "r²SCAN+rVV10": {"own_lattice_constant_A": 3.816, "strain_percent": -0.98, "size_of_its_own_step_V": 0.0}}, {"layer": "CdI₂-type ZnBr₂", "structure": "octahedral (T)", "r²SCAN+rVV10": {"own_lattice_constant_A": 3.724, "strain_percent": 1.46, "size_of_its_own_step_V": 0.0}}], "symmetry": "The two hollow stackings aren't related by symmetry, so they can differ in energy, and their dipoles needn't be opposite.", "lattice_constant_A": {"r²SCAN+rVV10": 3.778, "rev-vdW-DF2": 3.799, "optB86b-vdW": 3.791, "LDA": 3.721}, "binding_energy_in_the_lower_hollow_meV_per_A2": {"r²SCAN+rVV10": 13.7, "LDA": 8.92}, "stackings": {"first hollow": {"sites": "AbC AbC", "spacing_A": {"r²SCAN+rVV10": 3.261, "rev-vdW-DF2": 3.173, "optB86b-vdW": 3.175, "LDA": 3.051}, "potential's_step_mV": {"r²SCAN+rVV10": 94.2, "rev-vdW-DF2": 114.5, "optB86b-vdW": 112.6, "LDA": 140.1, "HSE06-D3(BJ)": 80.3}, "upward_force_left_on_the_upper_layer_eV_per_A_per_cell": {"HSE06-D3(BJ)": -0.068}, "electrons_moved_up_1e12_per_cm2": {"r²SCAN+rVV10": [-2.61]}, "shear_mode_of_rigid_layers_per_cm": {"r²SCAN+rVV10": 13.8, "optB86b-vdW": 14.7, "LDA": 15.4}, "breathing_mode_of_rigid_layers_per_cm": {"r²SCAN+rVV10": 26.6, "rev-vdW-DF2": 27.1, "optB86b-vdW": 27.4, "LDA": 27.9}, "gap_eV": {"r²SCAN+rVV10": 1.075, "rev-vdW-DF2": 0.674, "rev-vdW-DF2 with spin–orbit coupling": 0.612, "optB86b-vdW": 0.687, "LDA": 0.65, "HSE06": 1.444}, "valence_and_conduction_edges_against_the_vacuum_above_eV": {"r²SCAN+rVV10": [-6.151, -5.075], "rev-vdW-DF2": [-5.951, -5.277], "rev-vdW-DF2 with spin–orbit coupling": [-5.872, -5.26], "optB86b-vdW": [-5.9, -5.213], "LDA": [-5.84, -5.19], "HSE06": [-6.366, -4.922]}, "their_places": {"r²SCAN+rVV10": ["0.24 of the way from Γ to M, with 100% and 0% on the layers from the bottom", "M, with 98% and 2% on the layers from the bottom"], "rev-vdW-DF2 with spin–orbit coupling": ["Γ, with 100% and 0% on the layers from the bottom", "M, with 97% and 3% on the layers from the bottom"], "HSE06": ["0.24 of the way from Γ to M, with 100% and 0% on the layers from the bottom", "M, with 98% and 2% on the layers from the bottom"]}}, "second hollow": {"sites": "AbC BcA", "energy_over_the_first_hollow_meV_per_cell": {"r²SCAN+rVV10": 4.47, "LDA": 11.29, "HSE06-D3(BJ)": 7.45}, "spacing_A": {"r²SCAN+rVV10": 3.288, "rev-vdW-DF2": 3.236, "optB86b-vdW": 3.232, "LDA": 3.12}, "potential's_step_mV": {"r²SCAN+rVV10": 81.9, "rev-vdW-DF2": 99.9, "optB86b-vdW": 97.6, "LDA": 118.0, "HSE06-D3(BJ)": 70.8}, "upward_force_left_on_the_upper_layer_eV_per_A_per_cell": {"HSE06-D3(BJ)": -0.062}, "electrons_moved_up_1e12_per_cm2": {"r²SCAN+rVV10": [-2.39]}, "shear_mode_of_rigid_layers_per_cm": {"r²SCAN+rVV10": 12.8, "optB86b-vdW": 12.6, "LDA": 12.6}, "breathing_mode_of_rigid_layers_per_cm": {"r²SCAN+rVV10": 26.7, "rev-vdW-DF2": 26.7, "optB86b-vdW": 27.1, "LDA": 26.9}, "gap_eV": {"r²SCAN+rVV10": 1.034, "rev-vdW-DF2": 0.62, "rev-vdW-DF2 with spin–orbit coupling": 0.559, "optB86b-vdW": 0.635, "LDA": 0.579, "HSE06": 1.409}, "valence_and_conduction_edges_against_the_vacuum_above_eV": {"r²SCAN+rVV10": [-6.163, -5.129], "rev-vdW-DF2": [-5.964, -5.344], "rev-vdW-DF2 with spin–orbit coupling": [-5.886, -5.327], "optB86b-vdW": [-5.914, -5.279], "LDA": [-5.861, -5.282], "HSE06": [-6.376, -4.967]}, "their_places": {"r²SCAN+rVV10": ["0.24 of the way from Γ to M, with 100% and 0% on the layers from the bottom", "M, with 99% and 1% on the layers from the bottom"], "rev-vdW-DF2 with spin–orbit coupling": ["Γ, with 100% and 0% on the layers from the bottom", "M, with 98% and 2% on the layers from the bottom"], "HSE06": ["0.24 of the way from Γ to M, with 100% and 0% on the layers from the bottom", "M, with 99% and 1% on the layers from the bottom"]}}, "bridge": {"sites": "midway between the hollows", "energy_over_the_first_hollow_meV_per_cell": {"r²SCAN+rVV10": 14.42, "LDA": 17.75, "HSE06-D3(BJ)": 20.46}, "spacing_A": {"r²SCAN+rVV10": 3.374, "LDA": 3.205}, "potential's_step_mV": {"r²SCAN+rVV10": 77.9, "LDA": 116.0, "HSE06-D3(BJ)": 66.9}, "upward_force_left_on_the_upper_layer_eV_per_A_per_cell": {"HSE06-D3(BJ)": -0.062}}, "eclipsed": {"sites": "AbC CaB", "energy_over_the_first_hollow_meV_per_cell": {"r²SCAN+rVV10": 62.02, "LDA": 56.23, "HSE06-D3(BJ)": 90.1}, "spacing_A": {"r²SCAN+rVV10": 3.886, "rev-vdW-DF2": 3.815, "optB86b-vdW": 3.804, "LDA": 3.741}, "potential's_step_mV": {"r²SCAN+rVV10": 43.4, "rev-vdW-DF2": 64.9, "optB86b-vdW": 64.6, "LDA": 72.9, "HSE06-D3(BJ)": 40.1}, "upward_force_left_on_the_upper_layer_eV_per_A_per_cell": {"HSE06-D3(BJ)": -0.057}}}, "sliding_between_the_hollows": {"change_in_the_step_from_the_first_to_the_second_mV": {"r²SCAN+rVV10": -12.3, "rev-vdW-DF2": -14.6, "optB86b-vdW": -14.9, "LDA": -22.1, "HSE06-D3(BJ)": -9.6}, "half_the_change_in_polarisation_pC_per_m": {"r²SCAN+rVV10": 0.054, "rev-vdW-DF2": 0.065, "optB86b-vdW": 0.066, "LDA": 0.098, "HSE06-D3(BJ)": 0.042}, "methods_agree_on_that_change's_sign": "yes", "methods_agree_on_the_lower_hollow": "yes", "barrier_from_the_lower_hollow_meV_per_cell": {"r²SCAN+rVV10": 14.58, "LDA": 18.5}, "barrier_from_the_lower_hollow_meV_per_A2": {"r²SCAN+rVV10": 1.179, "LDA": 1.543}, "barrier_from_the_higher_hollow_meV_per_cell": {"r²SCAN+rVV10": 10.11, "LDA": 7.21}, "largest_shear_stress_out_of_the_lower_hollow_MPa": {"r²SCAN+rVV10": 257.0, "LDA": 314.0}}, "r²SCAN+rVV10_along_the_long_diagonal": {"shift_from_the_eclipsed_stacking_A": [0.0, 1.091, 2.181, 2.727, 3.272, 3.818, 4.363, 5.454], "energy_meV_per_cell": [62.02, 38.7, 0.0, 7.5, 14.42, 10.72, 4.47, 39.82], "spacing_A": [3.886, 3.612, 3.261, 3.317, 3.374, 3.348, 3.288, 3.624], "potential's_step_mV": [43.4, 62.3, 94.2, 89.4, 77.9, 80.0, 81.9, 59.2]}, "second_code": {"method": "rev-vdW-DF2 in Quantum ESPRESSO, with PseudoDojo's norm-conserving potentials at 90 Ry, on VASP's structures", "bridge's_energy_over_the_first_hollow_meV_per_cell": {"Quantum ESPRESSO": 14.09}, "first_hollow's_step_mV": {"VASP": 114.5, "Quantum ESPRESSO": 114.2}}, "r²SCAN+rVV10_structure_in_the_first_hollow": {"cell_A": [[3.2722, -1.8892, 0.0], [3.2722, 1.8892, 0.0], [0.0, 0.0, 24.0]], "fractional_positions": {"Se": "0.0000 0.0000 0.3049; 0.6667 0.6667 0.4376", "Sn": "0.3333 0.3333 0.3712", "Br": "0.0000 0.0000 0.5734; 0.6667 0.6667 0.6951", "Zn": "0.3333 0.3333 0.6342"}}, "notes_on_the_results": {"doubts": ["In r²SCAN+rVV10 a smooth curve misses the calculated energies or slopes by over 5% of the barrier, so what is read from that curve is rough. r²SCAN+rVV10's curve is instead drawn through its energies alone, since its forces can ripple across the FFT grid."]}, "run_times": ["rev-vdW-DF2 single point in Quantum ESPRESSO, 3 runs (6 atoms): 226 to 429 s each on 16 vCPUs (AMD EPYC)."]}